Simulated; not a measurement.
{"series": "Core levels after a step on α-cristobalite SiO₂(101) with 4.9 single silanols per nm²: a precursor of Hf binds at O–H and loses Cl as HCl", "what_changes": "the rest of the precursor", "about": "These values are gathered from the members' own records, and the series may have further members that aren't given here. A pair of members is compared in the methods that have both. The methods disagree on it if two put it in opposite orders, each by more than any stated margin, and it's otherwise too close to tell if one is within that margin. Signs are counted likewise. A percentage is null where the mean size is within the margin. Agreement between methods doesn't show that they're right.", "quantities": [{"quantity": "Hf 4f7/2 binding energy from the clean face's vacuum level, in eV", "methods_and_checks": ["Plane-wave PAW DFT in VASP 6.6.1, as the difference of total energies with and without a core hole, corrected on a surface for the hole's periodic images. Each functional takes the same structure, which r²SCAN+rVV10 in our DFT code relaxed, mostly from a learned potential's proposal. Each element's binding energies are tied to one measured line, so the functionals' agreement on their size shows little, and it's their changes between members that test them. The runs have a frozen core, and on our test molecules r²SCAN's 2p shifts of Al, Si, P and S were on average 6 to 7% larger than all-electron PySCF's, by up to 0.6 eV, and some metals' were off by as large a share or more. A small shift whose initial- and final-state parts nearly cancel can be off by a larger one. A member with unlike atoms of an element gives the sort that its note names. Unless the quantity names an element, that atom can be of another element from one member to the next, as the one that binds comes first. Outside metals each face has its own zero, its vacuum level, so a change of binding energy between faces includes that of their potentials, and spectra wouldn't show it as it stands. Members can differ in their site and coverage, and their own records have the known errors."], "members": [{"member": "HfCl₄", "note": "4f7/2 of Hf in Cl3Hf, bonded to 3 Cl, and to 2 O of the surface; its sort is unchecked against measurements", "r²SCAN": 23.26, "HSE06": 23.28, "PBEsol": 22.84}, {"member": "HfCp₂Cl₂", "note": "4f7/2 of Hf in C10H10ClHf, bonded to Cl and 10 C, and to O of the surface; its sort is unchecked against measurements", "r²SCAN": 22.35, "HSE06": 22.23, "PBEsol": 22.05}], "agreement": {"margin": 0.1, "all methods": {"on_each_member's_sign": {"agree": 2, "disagree": 0}, "on_each_pair's_order": {"agree": 1, "disagree": 0}}, "HSE06 against r²SCAN": {"on_each_member's_sign": {"agree": 2, "disagree": 0}, "on_each_pair's_order": {"agree": 1, "disagree": 0}, "mean_difference": -0.05, "mean_absolute_difference_as_percent_of_the_mean_size": 0.3, "mean_absolute_difference_in_changes_between_members_as_percent_of_their_mean_size": 15.4}, "PBEsol against r²SCAN": {"on_each_member's_sign": {"agree": 2, "disagree": 0}, "on_each_pair's_order": {"agree": 1, "disagree": 0}, "mean_difference": -0.36, "mean_absolute_difference_as_percent_of_the_mean_size": 1.6, "mean_absolute_difference_in_changes_between_members_as_percent_of_their_mean_size": 13.2}}}, {"quantity": "Cl 2p3/2 binding energy from the clean face's vacuum level, in eV", "methods_and_checks": ["Plane-wave PAW DFT in VASP 6.6.1, as the difference of total energies with and without a core hole, corrected on a surface for the hole's periodic images. Each functional takes the same structure, which r²SCAN+rVV10 in our DFT code relaxed, mostly from a learned potential's proposal. Each element's binding energies are tied to one measured line, so the functionals' agreement on their size shows little, and it's their changes between members that test them. The runs have a frozen core, and on our test molecules r²SCAN's 2p shifts of Al, Si, P and S were on average 6 to 7% larger than all-electron PySCF's, by up to 0.6 eV, and some metals' were off by as large a share or more. A small shift whose initial- and final-state parts nearly cancel can be off by a larger one. A member with unlike atoms of an element gives the sort that its note names. Unless the quantity names an element, that atom can be of another element from one member to the next, as the one that binds comes first. Outside metals each face has its own zero, its vacuum level, so a change of binding energy between faces includes that of their potentials, and spectra wouldn't show it as it stands. Members can differ in their site and coverage, and their own records have the known errors."], "members": [{"member": "HfCl₄", "note": "2p3/2 of Cl in Cl3Hf, bonded to Hf; its sort is unchecked against measurements", "r²SCAN": 204.85, "HSE06": 204.87, "PBEsol": 204.85}, {"member": "HfCp₂Cl₂", "note": "2p3/2 of Cl in C10H10ClHf, bonded to Hf; its sort is unchecked against measurements", "r²SCAN": 204.82, "HSE06": 204.81, "PBEsol": 204.87}], "agreement": {"margin": 0.1, "all methods": {"on_each_member's_sign": {"agree": 2, "disagree": 0}, "on_each_pair's_order": {"agree": 0, "disagree": 0, "too_close_to_tell": 1}}, "HSE06 against r²SCAN": {"on_each_member's_sign": {"agree": 2, "disagree": 0}, "on_each_pair's_order": {"agree": 0, "disagree": 0, "too_close_to_tell": 1}, "mean_difference": 0.005, "mean_absolute_difference_as_percent_of_the_mean_size": 0.0, "mean_absolute_difference_in_changes_between_members_as_percent_of_their_mean_size": null}, "PBEsol against r²SCAN": {"on_each_member's_sign": {"agree": 2, "disagree": 0}, "on_each_pair's_order": {"agree": 0, "disagree": 0, "too_close_to_tell": 1}, "mean_difference": 0.025, "mean_absolute_difference_as_percent_of_the_mean_size": 0.0, "mean_absolute_difference_in_changes_between_members_as_percent_of_their_mean_size": null}}}, {"quantity": "shift from the substrate's own line, of a surface atom that the species has changed, in eV", "methods_and_checks": ["Plane-wave PAW DFT in VASP 6.6.1, as the difference of total energies with and without a core hole, corrected on a surface for the hole's periodic images. Each functional takes the same structure, which r²SCAN+rVV10 in our DFT code relaxed, mostly from a learned potential's proposal. Each element's binding energies are tied to one measured line, so the functionals' agreement on their size shows little, and it's their changes between members that test them. The runs have a frozen core, and on our test molecules r²SCAN's 2p shifts of Al, Si, P and S were on average 6 to 7% larger than all-electron PySCF's, by up to 0.6 eV, and some metals' were off by as large a share or more. A small shift whose initial- and final-state parts nearly cancel can be off by a larger one. A member with unlike atoms of an element gives the sort that its note names. Unless the quantity names an element, that atom can be of another element from one member to the next, as the one that binds comes first. Outside metals each face has its own zero, its vacuum level, so a change of binding energy between faces includes that of their potentials, and spectra wouldn't show it as it stands. Members can differ in their site and coverage, and their own records have the known errors."], "members": [{"member": "HfCl₄", "note": "1s of surface O bonded to Si, and to Hf of the species; its sort is unchecked against measurements", "r²SCAN": -0.67, "HSE06": -0.67, "PBEsol": -0.63}, {"member": "HfCp₂Cl₂", "note": "1s of surface O bonded to Si, and to Hf of the species; its sort is unchecked against measurements", "r²SCAN": -1.26, "HSE06": -1.3, "PBEsol": -1.16}], "agreement": {"margin": 0.1, "all methods": {"on_each_member's_sign": {"agree": 2, "disagree": 0}, "on_each_pair's_order": {"agree": 1, "disagree": 0}}, "HSE06 against r²SCAN": {"on_each_member's_sign": {"agree": 2, "disagree": 0}, "on_each_pair's_order": {"agree": 1, "disagree": 0}, "mean_difference": -0.02, "mean_absolute_difference_as_percent_of_the_mean_size": 2.1, "mean_absolute_difference_in_changes_between_members_as_percent_of_their_mean_size": 6.8}, "PBEsol against r²SCAN": {"on_each_member's_sign": {"agree": 2, "disagree": 0}, "on_each_pair's_order": {"agree": 1, "disagree": 0}, "mean_difference": 0.07, "mean_absolute_difference_as_percent_of_the_mean_size": 7.3, "mean_absolute_difference_in_changes_between_members_as_percent_of_their_mean_size": 10.2}}}]}